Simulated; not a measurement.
{"series": "The residual resistivity of Al3Sc (L12) with Ru on sites of Al", "what_changes": "their number", "about": "These values are gathered from the members' own records, and the series may have further members that aren't given here. A pair of members is compared in the methods that have both. The methods disagree on it if two put it in opposite orders, each by more than any stated margin, and it's otherwise too close to tell if one is within that margin. Signs are counted likewise. A percentage is null where the mean size is within the margin. Agreement between methods doesn't show that they're right.", "quantities": [{"quantity": "the residual resistivity, in µΩ·cm", "methods_and_checks": ["The Kubo–Greenwood formula on plane-wave DFT in VASP, with our own extrapolation from an added scattering rate η to none, in three random supercells of about 200 sites, with their atoms at rest after relaxations by a learned potential and then PBEsol. The cells' scatter leaves a value unsure by several per cent or more, in all the methods alike, so close members' order is unsure. We didn't calculate whether a crystal would hold so much disorder. We compared about 680 of our results with about 3 defects for each 100 sites, in PBEsol, with the dilute limit by another method and program, which they needn't match exactly. In hosts with ample carriers, about 530 defects with no spin gave a median of 0.99 times that limit, with four fifths between 0.78 and 1.22 times, and all between 0.3 and 2.5. Another 70 weak scatterers, whose limit is under 5 µΩ·cm, gave 0.8 to 2.3 times, and 34 that were run with spin 0.2 to 1.9. In semimetals and other hosts with few carriers, 46 gave 0.1 to 3.3 times. That leaves out the cases that we call unresolved and ten whose guests lay in another place, and no larger amount was compared. The functionals share these errors, so their spread is no bound on them. This method narrowly passed its lab check on crystals. r²SCAN (or PBEsol, for three with moments) was off by a factor of 1.32 on average, where our limit for passing is 1.35, against the measured residual resistivities of 21 crystals with 2 to 26% of vacancies or solutes. It gave 0.6 to 1.3 times the measured value, but 3.5 times for one nitride whose perfect crystal is unstable. It put in the right order all ten pairs that differ only in amount, and whose measured values differ by over 20%. None had interstitials or exchanged atoms, and none was of NiAl, TiN, Ru, Mo, Rh or Ir."], "members": [{"member": "2.9 for each 100 of all its sites, which is 4% of its Al sites", "r²SCAN": 65.1, "PBEsol": 65.1, "LDA": 65.6}, {"member": "5.8 for each 100 of all its sites, which is 8% of its Al sites", "r²SCAN": 114.0, "PBEsol": 114.0, "LDA": 114.0}, {"member": "12.0 for each 100 of all its sites, which is 16% of its Al sites", "r²SCAN": 133.0, "PBEsol": 130.0, "LDA": 130.0}], "agreement": {"margin": 2.0, "all methods": {"on_each_member's_sign": {"agree": 3, "disagree": 0}, "on_each_pair's_order": {"agree": 3, "disagree": 0}}, "PBEsol against r²SCAN": {"on_each_member's_sign": {"agree": 3, "disagree": 0}, "on_each_pair's_order": {"agree": 3, "disagree": 0}, "mean_difference": -1.0, "mean_absolute_difference_as_percent_of_the_mean_size": 1.0, "mean_absolute_difference_in_changes_between_members_as_percent_of_their_mean_size": 4.4}, "LDA against r²SCAN": {"on_each_member's_sign": {"agree": 3, "disagree": 0}, "on_each_pair's_order": {"agree": 3, "disagree": 0}, "mean_difference": -0.833, "mean_absolute_difference_as_percent_of_the_mean_size": 1.1, "mean_absolute_difference_in_changes_between_members_as_percent_of_their_mean_size": 5.2}}}]}